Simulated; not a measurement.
{"formula": "Mo2CrPd8", "space_group": "C2/m", "property": "magnetic ground state among collinear orders", "method": {"name": "r²SCAN", "program": "dft", "known_error": "On metals of V to Ni other than oxides and halides in our tests, it told rightly whether a magnet has a net moment or is an antiferromagnet in 82 of 96, made strong magnets' net moments 14% too large on average, and gave moments to 13 of 22 that have no magnetic order. Its competing phases and elements may have used any of our builds. Put on one zero, their energies agreed within 0.13 meV per atom in nine of ten, but about one magnetic run in fifty ended in another state."}, "notes": ["The moments are spins alone, and a site's is that within a sphere whose radius is about 0.4 of its atom's shortest bond.", "r²SCAN puts the magnetic metals Cr, Fe and Co too low in energy beside many of their compounds, so one that has been made can seem unstable, most of all where that element is among its competing phases.", "Plain r²SCAN's moments in the antiferromagnetic metals that we tested were about right where the measured ones are large, but 1 to 2 μB too high where those are about 2 μB or less. Plain r²SCAN also gives moments, small or large, to many metals that have no magnetic order."], "caution": "Some of these results are doubtful; see the notes after them.", "structure": {"cell": {"a": 14.171, "b": 3.881, "c": 6.162, "beta": 104.74}, "sites": [["Mo", "4i", 0.2715, 0, 0.375], ["Cr", "2a", 0, 0, 0], ["Pd", "4i", 0.0925, 0, 0.4522], ["Pd", "4i", 0.1825, 0, 0.9132], ["Pd", "4i", 0.3619, 0, 0.8151], ["Pd", "4i", 0.4528, 0, 0.2701]], "relaxed_in": "r²SCAN", "starting_structure": "a calculated one from the Alexandria database"}, "values": {"magnetic_order": "antiferromagnetic", "kind_of_order_is_decided_in_this_method": true, "net_moment_μB_per_formula_unit": 0.0, "site_moments_μB": {"Mo": [0.12, -0.12], "Cr": [3.42, -3.42]}, "list_of_orders": [{"order": "the ground state's order (spins opposed in all of the Cr–Cr pairs at 3.88 Å, none at 6.16 Å and half at 7.35 Å)", "energy_meV_per_magnetic_atom": -26}, {"order": "spins opposed in all of the Cr–Cr pairs at 3.88 Å, all at 6.16 Å and half at 7.35 Å", "energy_meV_per_magnetic_atom": -23}, {"order": "spins opposed in none of the Cr–Cr pairs at 3.88 Å, all at 6.16 Å and none at 7.35 Å", "energy_meV_per_magnetic_atom": -9.3}, {"order": "spins opposed in none of the Cr–Cr pairs at 3.88 Å, all at 6.16 Å and all at 7.35 Å", "energy_meV_per_magnetic_atom": -8.9}, {"order": "parallel spins", "energy_meV_per_magnetic_atom": 0}]}, "ground_state": {"method": "r²SCAN", "program": "dft", "energy_above_hull_meV_per_atom": 26}, "notes_on_the_results": {"notes": ["By their coarse meshes of k-points, the list's energies can be several meV off.", "Spins are opposed in all of the Cr–Cr pairs at 3.88 Å. The spins form alternating (110) layers, 3.7 Å apart.", "This is the lowest state found from six collinear starts. The list's distances and energies, per Cr, are from rougher runs with fewer k-points, on the structure relaxed from parallel spins. With the two compared states relaxed and with the full k-points, this state lies 28 meV per Cr below parallel spins. The list leaves out further states, from +3.1 up."]}}